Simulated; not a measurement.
{"formula": "LaCu5Al7", "space_group": "Imm2", "property": "Bader charges", "method": {"name": "r²SCAN, with Bader's analysis of an all-electron density by linearised augmented plane waves (LAPW), on the structure that was relaxed by PAW", "program": "The DFT code, after a first analysis in the DFT code", "known_error": "LAPW is used since a first analysis by PAW showed a very flat density between the atoms. There a small change of the density can create, remove or multiply the electrons outside the atoms, and the DFT code warns that even a small error or strain can change an atom's charge by over 1 e. We give no figure for LAPW's own error, and these values are for one functional, one volume and one k-mesh, and for its default basis. A larger basis can still change or remove a faint maximum."}, "notes": ["Sites are numbered by element in the order of the structure's list, and are given only where an element's atoms differ by 0.05 e or more.", "A Bader charge is not an oxidation state: in a salt it's usually smaller, and in an alloy it also counts how the atoms share the space.", "Our own script averages the atoms' charges, and gives any maximum of the density on a bond between two like atoms of a non-metal or metalloid to those atoms.", "Electrons between the atoms, as in an electride, count as an atom's unless the density has a maximum there."], "values": {"mean_charges_e": {"La": 1.2, "Cu": -1.12, "Al": 0.63}, "charges_of_unlike_sites_e": {"Cu1": -0.7, "Cu2": -1.23, "Al1": 0.15, "Al2": 0.8, "Al3": 0.71, "Al4": 0.77, "Al5": 0.61}, "mean_basin_volumes_Å3": {"La": 20.8, "Cu": 17.2, "Al": 12.9}}, "structure": {"cell": {"a": 5.104, "b": 8.823, "c": 8.744}, "sites": [["La", "2a", 0, 0, 0], ["Cu", "2b", 0, 0.5, 0.2707], ["Cu", "8e", 0.2488, 0.2518, 0.7503], ["Al", "2a", 0, 0, 0.3522], ["Al", "2a", 0, 0, 0.6527], ["Al", "2b", 0, 0.5, 0.7307], ["Al", "4d", 0, 0.2825, 0.4956], ["Al", "4d", 0, 0.3505, 0.0099]], "relaxed_in": "r²SCAN", "starting_structure": "a calculated one from the Alexandria database"}, "ground_state": {"method": "r²SCAN", "program": "dft", "energy_above_hull_meV_per_atom": 12, "magnetic_order": "none"}, "notes_on_the_results": {"notes": ["LAPW finds no maxima of the density that belong to no atom, but a small change of the density could create some.", "A run by PAW on the same build, with a cutoff of 700 eV, has no electrons outside the atoms, and the same charges within 0.02 e."]}, "run_times": {"this_property": ["r²SCAN single point with Bader charges (13 atoms, 500 k-points): 26 s on 16 vCPUs (AMD EPYC).", "r²SCAN all-electron LAPW single point with Bader charges (13 atoms, 500 k-points): 9.6 min on 4 vCPUs (Intel Xeon).", "r²SCAN single point with Bader charges (13 atoms, 500 k-points, 700 eV cutoff): 2.1 min on 4 vCPUs (Intel Xeon).", "Together these used 54 vCPU-minutes."]}}